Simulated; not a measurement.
{"material": "ZrGe₂ on In₂AsP(110)", "family": "semiconductors under one contact", "design": {"semiconductor": "In2AsP", "face": "(110)", "contact": "ZrGe2"}, "name": "ZrGe₂ on In₂AsP(110)", "semiconductor": "In2AsP", "semiconductor_face": "(110)", "contact": "ZrGe2", "contact_structure": "C49", "contact_space_group": "Cmcm", "spin": "none, so any magnetic order is left out", "terminating_element": null, "segregated_element": null, "method": "Periodic cells of alternating semiconductor and contact, each with two interfaces and its own orientation of the contact, which takes the strain. The learned potential PET-MAD chose each cell's endings and arrangement. Our DFT code then relaxed all but the semiconductor's middle in r²SCAN (PAW, 480 eV). A barrier joins r²SCAN's Fermi level to the bulk's HSE06 band edges through the electrostatic potential in that middle, with spin–orbit coupling in the valence edge. It and the interface energy are means of the cell's two interfaces. The interface energy is against the bulk semiconductor and the strained contact, whose strain energy is the learned potential's, at the chemical potentials given, which are in the middle of any range that is left free, and against the pure element for any added atoms. That with no reservoir has each cell at the potentials that favour it least, of those that the two crystals allow with the difference between the two mixed elements held as given. A relaxation has settled once its forces are under 0.12 eV/Å and the next step promises under 0.03 eV, or once they are under 0.35 eV/Å and two steps have gained under 0.03 eV.", "check_against_measurements": {"summary": "The calculated electron barriers were compared with 84 published values, for cleanly laid metals and a few silicides on 16 semiconductors, and their difference between two semiconductors under one contact was 0.42 eV off (root mean square), or 0.38 eV without two partly finished cases. Diamond, SiC, GaN and ZnO were then set aside, as their barriers had been 0.6 to 1.2 eV off in separate checks of changing the contact, and on the other eleven it was 0.30 eV off, against 0.58 eV for predicting none, with barriers that were 0.16 eV too low on average, and nearly 0.4 eV on ZnS, ZnTe and CdTe. The difference between two contacts on one III–V crystal was worse than predicting none, and so was that between two nitrides or other such compounds on Si or Ge. On Ge, counting a later comparison, six of the seven contacts that were calculated under 0.35 eV measure 0.49 to 0.60. The ordered alloys, InAs, GaSb, AlSb, AlP, BP, BAs, BeTe, CdSe, the polar faces of CdS, compound contacts on any of these but Si and Ge, hole barriers, interface energies and the effect of changing the face are unchecked.", "properties": {"electron barrier": {"bar": "missed, with an error in a change of 0.42 eV, against a bar of 0.40 and 1.50 for predicting no change, once two partly finished cases are counted", "least_change_taken_as_resolved": "0.45 eV"}}, "failed": {"a barrier's change between two contacts on one III–V crystal": "an error in a change of 0.22 eV, against a bar of 0.40 and 0.17 for predicting no change", "a barrier's change between two nitrides or other such compounds on Si or Ge": "an error in a change of 0.36 eV, against a bar of 0.40 and 0.26 for predicting no change"}}, "notes": ["with one cell, the barrier is that of the arrangement found, and another search could give a different one", "arsenic's chemical potential is against its layers as r²SCAN relaxed them, which lie much further apart than in grey arsenic", "every interface is clean and at 0 K; the search lets the outer 3 to 4 Å of each crystal mix, which for a reactive metal can take up most or all of the contact, as that may be only 11 Å thick", "the search is short and can miss the lowest arrangement, and the barriers have no image lowering or band bending", "the k-mesh is shifted to leave out the zone's centre, so states at a band's very edge aren't sampled; a negative barrier means that the Fermi level lies in the band, and its size is rough", "VASP supplied the band edges' small steps from the k-mesh to the true extrema, and the spin–orbit shift", "the two mixed elements' chemical potentials differ as the energies of formation of InAs and InP do, or as nearly as the contact allows", "In₂AsP is an ordered crystal, which stands for the alloy with equal parts"], "caution": "Some of these results are doubtful; see the notes after them.", "electron_barrier_eV": -0.27, "hole_barrier_eV": 1.02, "hse06_band_gap_eV": 0.75, "interface_energy_J_per_m2": 0.57, "interface_energy_with_no_reservoir_J_per_m2": 1.15, "values_are": "means over the cells", "cells_without_a_result": 0, "barrier_standard_error_eV": 0.14, "barrier_standard_error_is": "from the 0.14 eV by which such a contact's cells usually scatter", "chemical_potentials_against_the_elements_eV": {"In": -0.37, "As": -0.39, "P": -0.37, "Zr": -0.94, "Ge": -0.47}, "cells": [{"contact_face": "(021)", "contact_strains_percent": [5.0, -0.1], "area_angstrom2": 102.0, "formula": "As28Ge50In56P30Zr32", "electron_barrier_eV": -0.27, "hole_barrier_eV": 1.02, "interface_energy_J_per_m2": 0.57, "rough_electron_barriers_at_the_semiconductors_upper_and_lower_faces_from_the_field_in_its_middle_eV": [-0.13, -0.41], "k_mesh": [4, 4, 1], "largest_force_eV_per_angstrom": 0.035, "relaxation_settled": true, "thickest_mixed_layer_angstrom": 1.1, "contact_atoms": 82, "contact_atoms_over_3.6_angstrom_from_the_semiconductors": 56, "structure_from_the_learned_potential": {"lattice_angstrom": [[8.496, 6.001, 0.0], [-8.496, 6.001, 0.0], [-0.268, -2.069, 45.621]], "species": ["Ge", "Ge", "Ge", "Ge", "Ge", "Ge", "Ge", "Ge", "Ge", "Zr", "Zr", "Zr", "Zr", "Zr", "Zr", "Ge", "Ge", "P", "Zr", "In", "As", "In", "As", "As", "As", "In", "In", "P", "P", "In", "In", "In", "P", "In", "P", "As", "As", "In", "In", "As", "As", "In", "In", "P", "P", "In", "In", "In", "In", "P", "P", "As", "As", "As", "As", "In", "In", "In", "In", "In", "P", "In", "P", "In", "P", "In", "P", "As", "As", "As", "As", "In", "In", "In", "In", "In", "P", "In", "P", "In", "P", "In", "P", "As", "As", "As", "As", "In", "In", "In", "In", "In", "P", "In", "P", "In", "P", "In", "P", "In", "As", "In", "As", "In", "In", "As", "As", "In", "In", "P", "P", "P", "P", "In", "In", "As", "As", "In", "In", "In", "In", "As", "As", "In", "P", "P", "P", "In", "Zr", "In", "P", "In", "P", "Zr", "Zr", "Zr", "Zr", "Zr", "Zr", "Ge", "Ge", "Ge", "Ge", "Ge", "Ge", "Ge", "Ge", "Ge", "Ge", "Ge", "Ge", "Zr", "Zr", "Zr", "Zr", "Zr", "Zr", "Ge", "Ge", "Ge", "Ge", "Ge", "Ge", "Ge", "Ge", "Ge", "Ge", "Ge", "Ge", "Zr", "Zr", "Zr", "Zr", "Zr", "Zr", "Ge", "Ge", "Ge", "Ge", "Ge", "Ge", "Ge", "Ge", "Ge", "Ge", "Ge", "Ge", "Zr", "Zr", "Zr", "Zr", "Zr", "Zr", "Ge", "Ge", "Ge"], "cartesian_positions_angstrom": [[0.385, 8.031, -18.503], [-8.009, 6.019, -18.473], [0.395, 4.072, -18.394], [2.884, 8.003, -17.748], [2.739, 4.102, -17.345], [-5.747, 6.045, -17.165], [-2.068, 10.06, -17.126], [-2.15, 2.064, -17.134], [-2.239, 6.02, -17.065], [0.722, 2.004, -16.634], [0.728, 9.952, -16.567], [0.683, 6.13, -16.548], [-4.227, 3.878, -16.303], [4.444, 6.066, -16.31], [-4.114, 8.192, -16.218], [-1.291, 7.984, -15.735], [7.326, 6.216, -15.501], [2.497, 7.727, -15.411], [-6.546, 6.134, -14.402], [-2.019, 2.913, -14.239], [0.015, 4.743, -14.21], [2.11, 3.152, -14.071], [4.287, 4.606, -13.969], [-0.013, 10.395, -13.772], [-4.212, 4.9, -13.767], [-2.319, 8.872, -13.47], [2.335, 9.146, -13.263], [2.127, 1.527, -11.884], [-2.126, 1.635, -11.861], [0.032, 5.96, -11.843], [4.35, 6.048, -11.725], [-0.063, 0.153, -11.647], [2.168, 7.394, -11.508], [-4.215, 6.158, -11.441], [-2.042, 7.463, -11.441], [0.003, 4.489, -9.655], [4.269, 4.492, -9.606], [-2.116, 2.939, -9.615], [2.121, 2.957, -9.618], [0.022, 10.559, -9.566], [-4.261, 4.459, -9.487], [2.098, 8.939, -9.451], [-2.083, 9.007, -9.413], [2.134, 1.522, -7.483], [6.368, 7.511, -7.478], [0.005, 6.002, -7.453], [4.254, 6.037, -7.436], [0.006, 0.084, -7.403], [-4.251, 6.067, -7.391], [-2.103, 7.473, -7.398], [2.115, 7.46, -7.397], [-4.248, 4.501, -5.309], [0.0, 10.502, -5.309], [0.0, 4.501, -5.309], [4.248, 4.501, -5.309], [2.124, 8.954, -5.309], [-2.124, 8.954, -5.309], [-2.124, 2.953, -5.309], [2.124, 2.953, -5.309], [-4.248, 6.048, -3.186], [2.124, 7.501, -3.186], [0.0, 0.047, -3.186], [-2.124, 7.501, -3.186], [0.0, 6.048, -3.186], [-2.124, 1.5, -3.186], [4.248, 6.048, -3.186], [2.124, 1.5, -3.186], [-4.248, 4.501, -1.062], [0.0, 10.502, -1.062], [0.0, 4.501, -1.062], [4.248, 4.501, -1.062], [2.124, 8.954, -1.062], [-2.124, 8.954, -1.062], [-2.124, 2.953, -1.062], [2.124, 2.953, -1.062], [-4.248, 6.048, 1.062], [2.124, 7.501, 1.062], [0.0, 0.047, 1.062], [-2.124, 7.501, 1.062], [0.0, 6.048, 1.062], [-2.124, 1.5, 1.062], [4.248, 6.048, 1.062], [2.124, 1.5, 1.062], [-4.248, 4.501, 3.186], [0.0, 10.502, 3.186], [0.0, 4.501, 3.186], [4.248, 4.501, 3.186], [2.124, 8.954, 3.186], [-2.124, 8.954, 3.186], [-2.124, 2.953, 3.186], [2.124, 2.953, 3.186], [-4.248, 6.048, 5.309], [2.124, 7.501, 5.309], [0.0, 0.047, 5.309], [-2.124, 7.501, 5.309], [0.0, 6.048, 5.309], [-2.124, 1.5, 5.309], [4.248, 6.048, 5.309], [2.124, 1.5, 5.309], [2.108, 2.958, 7.406], [4.245, 4.488, 7.417], [-2.112, 8.955, 7.421], [-4.251, 4.479, 7.424], [2.104, 8.948, 7.43], [-2.113, 2.951, 7.431], [-0.004, 4.511, 7.46], [0.0, 10.512, 7.464], [4.232, 6.087, 9.485], [-4.248, 6.064, 9.512], [-6.368, 7.51, 9.524], [-2.116, 7.495, 9.546], [6.383, 7.489, 9.574], [2.08, 7.5, 9.575], [0.01, 0.037, 9.606], [-0.018, 6.01, 9.62], [-4.249, 4.452, 11.591], [4.27, 4.546, 11.613], [2.151, 2.975, 11.63], [2.039, 9.021, 11.638], [-2.128, 8.945, 11.65], [-2.116, 2.942, 11.688], [0.013, 4.494, 11.815], [-0.073, 10.632, 11.892], [4.287, 6.414, 13.455], [-6.209, 7.265, 13.533], [-2.12, 7.432, 13.779], [2.125, 7.765, 13.944], [-4.131, 5.642, 13.952], [-0.008, 0.401, 14.021], [-0.049, 5.951, 14.069], [-2.146, 1.889, 14.208], [-0.638, 9.76, 14.963], [4.131, 4.09, 15.095], [2.318, 9.757, 15.868], [2.351, 2.205, 15.942], [2.32, 5.979, 16.003], [-2.67, 3.807, 16.141], [5.883, 5.928, 16.197], [-2.767, 8.119, 16.241], [0.182, 4.052, 16.38], [-8.179, 6.069, 16.714], [0.246, 7.942, 16.849], [-4.712, 5.988, 16.953], [3.9, 7.924, 17.055], [3.801, 4.056, 17.423], [-2.321, 5.953, 17.922], [-2.256, 1.945, 18.053], [-2.158, 9.998, 18.084], [1.09, 9.962, 18.349], [1.012, 5.893, 18.422], [1.065, 1.991, 18.416], [3.896, 6.066, 19.238], [-4.59, 7.921, 19.212], [-4.598, 3.98, 19.126], [7.667, 5.976, 19.432], [-0.903, 7.944, 19.474], [-0.886, 3.989, 19.413], [-6.554, 6.012, 20.065], [1.911, 7.975, 20.101], [1.929, 3.988, 20.139], [-3.086, 5.946, 20.456], [5.392, 8.017, 20.514], [5.371, 3.982, 20.509], [-0.703, 5.957, 21.412], [-0.7, 1.987, 21.396], [-0.712, 9.977, 21.408], [2.72, 5.993, 21.801], [2.738, 1.954, 21.785], [2.732, 9.973, 21.746], [5.543, 5.984, 22.484], [-2.943, 7.958, 22.478], [-2.956, 3.997, 22.498], [-7.716, 5.979, 22.737], [0.778, 7.984, 22.761], [0.777, 3.962, 22.763], [-4.915, 5.975, 23.469], [3.586, 8.011, 23.45], [3.602, 3.949, 23.443], [-1.448, 5.97, 23.841], [-1.466, 1.983, 23.824], [-1.467, 9.976, 23.828], [0.991, 5.976, 24.722], [0.932, 1.949, 24.748], [0.968, 10.008, 24.716], [4.403, 5.98, 25.117], [-4.089, 7.962, 25.136], [-4.123, 4.003, 25.156], [7.213, 5.984, 25.769], [-1.293, 7.978, 25.782], [-1.32, 3.966, 25.814], [-6.066, 5.992, 26.138], [2.429, 8.055, 26.077], [2.446, 3.887, 26.046], [-3.261, 5.918, 26.856], [5.239, 7.964, 26.772], [5.297, 3.997, 26.747]]}, "structure_relaxed_in_r2scan": {"lattice_angstrom": [[8.496, 6.001, 0.0], [-8.496, 6.001, 0.0], [-0.245, -2.058, 45.65]], "species": ["Ge", "Ge", "Ge", "Ge", "Ge", "Ge", "Ge", "Ge", "Ge", "Zr", "Zr", "Zr", "Zr", "Zr", "Zr", "Ge", "Ge", "P", "Zr", "In", "As", "In", "As", "As", "As", "In", "In", "P", "P", "In", "In", "In", "P", "In", "P", "As", "As", "In", "In", "As", "As", "In", "In", "P", "P", "In", "In", "In", "In", "P", "P", "As", "As", "As", "As", "In", "In", "In", "In", "In", "P", "In", "P", "In", "P", "In", "P", "As", "As", "As", "As", "In", "In", "In", "In", "In", "P", "In", "P", "In", "P", "In", "P", "As", "As", "As", "As", "In", "In", "In", "In", "In", "P", "In", "P", "In", "P", "In", "P", "In", "As", "In", "As", "In", "In", "As", "As", "In", "In", "P", "P", "P", "P", "In", "In", "As", "As", "In", "In", "In", "In", "As", "As", "In", "P", "P", "P", "In", "Zr", "In", "P", "In", "P", "Zr", "Zr", "Zr", "Zr", "Zr", "Zr", "Ge", "Ge", "Ge", "Ge", "Ge", "Ge", "Ge", "Ge", "Ge", "Ge", "Ge", "Ge", "Zr", "Zr", "Zr", "Zr", "Zr", "Zr", "Ge", "Ge", "Ge", "Ge", "Ge", "Ge", "Ge", "Ge", "Ge", "Ge", "Ge", "Ge", "Zr", "Zr", "Zr", "Zr", "Zr", "Zr", "Ge", "Ge", "Ge", "Ge", "Ge", "Ge", "Ge", "Ge", "Ge", "Ge", "Ge", "Ge", "Zr", "Zr", "Zr", "Zr", "Zr", "Zr", "Ge", "Ge", "Ge"], "cartesian_positions_angstrom": [[0.386, 8.043, -18.536], [-8.084, 6.025, -18.496], [0.407, 4.069, -18.425], [2.88, 8.024, -17.77], [2.695, 4.087, -17.347], [-5.807, 6.041, -17.218], [-2.108, 10.033, -17.13], [-2.194, 2.076, -17.186], [-2.222, 6.013, -17.09], [0.66, 1.996, -16.62], [0.696, 9.952, -16.619], [0.684, 6.158, -16.567], [-4.233, 3.905, -16.338], [4.409, 6.081, -16.328], [-4.131, 8.131, -16.301], [-1.297, 7.961, -15.742], [7.299, 6.198, -15.577], [2.489, 7.765, -15.443], [-6.508, 6.113, -14.496], [-2.032, 2.875, -14.259], [-0.004, 4.724, -14.236], [2.095, 3.1, -14.077], [4.272, 4.593, -13.977], [-0.021, 10.442, -13.757], [-4.185, 4.932, -13.788], [-2.297, 8.881, -13.498], [2.338, 9.177, -13.292], [2.121, 1.552, -11.827], [-2.137, 1.638, -11.844], [0.038, 5.965, -11.89], [4.345, 6.04, -11.745], [-0.055, 0.175, -11.662], [2.167, 7.413, -11.52], [-4.242, 6.155, -11.468], [-2.054, 7.458, -11.459], [0.0, 4.506, -9.661], [4.268, 4.494, -9.601], [-2.11, 2.932, -9.618], [2.115, 2.964, -9.607], [0.021, 10.557, -9.573], [-4.259, 4.458, -9.495], [2.098, 8.937, -9.46], [-2.083, 8.998, -9.434], [2.132, 1.524, -7.462], [6.372, 7.513, -7.457], [0.002, 6.0, -7.471], [4.26, 6.034, -7.451], [0.008, 0.07, -7.422], [-4.251, 6.059, -7.412], [-2.106, 7.477, -7.39], [2.115, 7.463, -7.388], [-4.248, 4.501, -5.309], [0.0, 10.502, -5.309], [0.0, 4.501, -5.309], [4.248, 4.501, -5.309], [2.124, 8.954, -5.309], [-2.124, 8.954, -5.309], [-2.124, 2.953, -5.309], [2.124, 2.953, -5.309], [-4.248, 6.048, -3.186], [2.124, 7.501, -3.186], [0.0, 0.047, -3.186], [-2.124, 7.501, -3.186], [0.0, 6.048, -3.186], [-2.124, 1.5, -3.186], [4.248, 6.048, -3.186], [2.124, 1.5, -3.186], [-4.248, 4.501, -1.062], [0.0, 10.502, -1.062], [0.0, 4.501, -1.062], [4.248, 4.501, -1.062], [2.124, 8.954, -1.062], [-2.124, 8.954, -1.062], [-2.124, 2.953, -1.062], [2.124, 2.953, -1.062], [-4.248, 6.048, 1.062], [2.124, 7.501, 1.062], [0.0, 0.047, 1.062], [-2.124, 7.501, 1.062], [0.0, 6.048, 1.062], [-2.124, 1.5, 1.062], [4.248, 6.048, 1.062], [2.124, 1.5, 1.062], [-4.248, 4.501, 3.186], [0.0, 10.502, 3.186], [0.0, 4.501, 3.186], [4.248, 4.501, 3.186], [2.124, 8.954, 3.186], [-2.124, 8.954, 3.186], [-2.124, 2.953, 3.186], [2.124, 2.953, 3.186], [-4.248, 6.048, 5.309], [2.124, 7.501, 5.309], [0.0, 0.047, 5.309], [-2.124, 7.501, 5.309], [0.0, 6.048, 5.309], [-2.124, 1.5, 5.309], [4.248, 6.048, 5.309], [2.124, 1.5, 5.309], [2.111, 2.961, 7.42], [4.252, 4.49, 7.416], [-2.106, 8.955, 7.43], [-4.248, 4.488, 7.41], [2.116, 8.95, 7.433], [-2.116, 2.951, 7.441], [-0.006, 4.511, 7.451], [0.007, 10.511, 7.445], [4.249, 6.054, 9.521], [-4.243, 6.064, 9.513], [-6.365, 7.506, 9.523], [-2.11, 7.496, 9.544], [6.394, 7.478, 9.558], [2.096, 7.478, 9.545], [0.016, 0.018, 9.606], [-0.008, 5.999, 9.631], [-4.249, 4.448, 11.551], [4.267, 4.561, 11.681], [2.161, 2.948, 11.655], [2.062, 8.993, 11.618], [-2.122, 8.951, 11.658], [-2.108, 2.95, 11.67], [0.033, 4.494, 11.811], [-0.044, 10.605, 11.854], [4.262, 6.475, 13.527], [-6.213, 7.214, 13.56], [-2.145, 7.406, 13.762], [2.077, 7.822, 13.957], [-4.124, 5.558, 13.963], [-0.023, 0.336, 14.016], [-0.055, 5.956, 14.093], [-2.123, 1.893, 14.149], [-0.641, 9.733, 14.956], [4.114, 4.047, 15.104], [2.285, 9.814, 15.873], [2.392, 2.183, 15.96], [2.318, 5.975, 16.002], [-2.602, 3.817, 16.117], [5.865, 5.902, 16.201], [-2.757, 8.129, 16.228], [0.235, 3.963, 16.504], [-8.206, 6.074, 16.718], [0.259, 7.933, 16.832], [-4.687, 6.003, 17.028], [3.916, 7.953, 16.998], [3.845, 4.062, 17.426], [-2.306, 5.964, 17.939], [-2.298, 1.959, 18.061], [-2.113, 10.001, 18.065], [1.076, 9.991, 18.347], [1.028, 5.918, 18.425], [1.051, 2.016, 18.41], [3.891, 6.078, 19.223], [-4.616, 7.918, 19.231], [-4.587, 3.987, 19.128], [7.654, 6.007, 19.441], [-0.886, 7.959, 19.461], [-0.88, 3.991, 19.406], [-6.561, 5.999, 20.095], [1.918, 7.983, 20.11], [1.927, 3.986, 20.134], [-3.097, 5.96, 20.486], [5.389, 8.028, 20.524], [5.372, 3.997, 20.499], [-0.692, 5.966, 21.404], [-0.689, 2.004, 21.404], [-0.704, 9.99, 21.41], [2.711, 6.006, 21.796], [2.724, 1.969, 21.806], [2.718, 9.998, 21.749], [5.539, 5.994, 22.479], [-2.944, 7.976, 22.483], [-2.951, 4.005, 22.497], [-7.722, 5.989, 22.763], [0.777, 8.001, 22.771], [0.783, 3.987, 22.774], [-4.905, 5.989, 23.468], [3.594, 8.003, 23.452], [3.607, 3.967, 23.458], [-1.451, 5.978, 23.845], [-1.489, 1.99, 23.837], [-1.48, 9.995, 23.838], [1.009, 5.994, 24.708], [0.933, 1.971, 24.749], [0.965, 10.016, 24.741], [4.408, 6.001, 25.123], [-4.09, 7.965, 25.148], [-4.113, 4.015, 25.152], [7.22, 6.007, 25.766], [-1.288, 7.99, 25.782], [-1.303, 3.977, 25.812], [-6.06, 6.006, 26.139], [2.45, 8.067, 26.089], [2.443, 3.91, 26.066], [-3.245, 5.938, 26.824], [5.263, 7.993, 26.782], [5.292, 3.985, 26.774]]}}], "notes_on_the_results": {"notes": ["at electron barriers under 0.10 eV the Fermi level is inside r²SCAN's own conduction band, whose electrons may hold the barrier up", "the search could add or remove atoms at the chemical potentials given, as if from a reservoir, and the interface energy includes what that gained; had the two crystals been their only source, with pure elements left over or the alloy's proportions shifted, the same cells would give 1.15 J/m², or less if those elements reacted in turn"]}, "run_times": ["structure search with the learned potential PET-MAD (196 atoms): 1,182 s on 16 vCPUs (AMD EPYC).", "r²SCAN relaxation in our DFT code (196 atoms): 347 s on 60 vCPUs (Intel Xeon).", "r²SCAN single point in our DFT code (196 atoms): 1,173 s on 60 vCPUs (AMD EPYC)."]}